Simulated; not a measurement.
{"formula": "Ca2GaBiP", "space_group": "P2_1/m", "property": "orbital make-up of the electronic states", "method": {"name": "r²SCAN+rVV10, with Löwdin's projections of the states", "program": "our DFT code", "known_error": "In our tests on 61 crystals, our DFT code and VASP agreed within 0.05 eV on a centre and 1 point on a share nine times in ten, but another choice of orbitals often changes a share by 10 to 60% of itself, and typically moves a centre by 0.1 eV, or by 0.3 for an early metal's d and 0.7 for a metal's p."}, "notes": ["Our DFT code projects the states on free atoms' orbitals, made orthogonal by Löwdin's method, and our own script averages over energy, so counts and shares are approximate.", "A shell's centre is the mean energy of the middle 80% of its filled states, over all its element's atoms, and its marks are the means around their 10% and 90% points. Its count includes its share of the bonds, so a formally empty shell has one too.", "Energies are from the Fermi level, and states are counted down to −17 eV. A shell may have gaps between its marks, so its centre is a mean and needn't be a level. Weight in a distant band can pull a mark far out, and the centre too.", "Densities of states are of both spins, and are converged to about 5%, except beside narrow peaks and in dips. Those at the Fermi level are averaged over about 0.1 eV, so beside a steep edge they take in its tail.", "The rest of the states lies in shells that aren't named, such as most elements' outer s, or in no orbital, as between the atoms. Most metals' empty p shells aren't projected on, so their neighbours' counts and shares take in part of that weight.", "The empty d shell of Ca is projected on for the shares, and not for the counts.", "The d shell of Ca is wide enough to take in part of the neighbours' states, so its weight at the Fermi level can be too high.", "These states are calculated without spin–orbit coupling, which would split Bi 6p."], "values": {"filled_shells": {"Ga 4s": {"electrons_per_atom": 1.3, "centre_eV": -6.84, "lower_mark_eV": -11.4, "upper_mark_eV": -3.0}, "Ga 4p": {"electrons_per_atom": 2.4, "centre_eV": null, "lower_mark_eV": null, "upper_mark_eV": -0.5}, "Bi 6s": {"electrons_per_atom": 1.7, "centre_eV": -11.03, "lower_mark_eV": -11.7, "upper_mark_eV": -7.1}, "Bi 6p": {"electrons_per_atom": 4.0, "centre_eV": -2.39, "lower_mark_eV": -5.1, "upper_mark_eV": -1.0}, "P 3p": {"electrons_per_atom": 4.6, "centre_eV": -2.58, "lower_mark_eV": -4.6, "upper_mark_eV": -1.3}}, "states_at_the_fermi_level_per_eV_per_atom": 0.39, "mean_states_per_eV_per_atom_in_ranges_from_the_fermi_level": {"−1.5 to 0 eV": 0.3, "−0.3 to 0 eV": 0.42, "0 to 0.3 eV": 0.26, "0 to 1.5 eV": 0.24}, "shares_at_the_fermi_level_percent": {"Ca 3d": 27, "Ga 4p": 26, "Bi 6p": 22, "P 3p": 11, "Ga 4s": 5, "Bi 6s": 1, "the rest": 8}, "states_at_the_fermi_level_per_eV_per_atom_of_its_element": {"Ca 3d": 0.26, "Ga 4s": 0.097, "Ga 4p": 0.51, "Bi 6s": 0.02, "Bi 6p": 0.43, "P 3p": 0.21}}, "structure": {"cell": {"a": 7.182, "b": 4.273, "c": 9.347, "beta": 106.95}, "sites": [["Ca", "2e", 0.2181, 0.25, 0.4797], ["Ca", "2e", 0.2303, 0.25, 0.8859], ["Ga", "2e", 0.4955, 0.25, 0.2912], ["Bi", "2e", 0.7379, 0.25, 0.8299], ["P", "2e", 0.8238, 0.25, 0.3201]], "relaxed_in": "r²SCAN+rVV10", "starting_structure": "a calculated one from the Alexandria database"}, "ground_state": {"method": "r²SCAN+rVV10", "program": "our DFT code", "energy_above_hull_meV_per_atom": 110, "magnetic_order": "none"}, "notes_on_the_results": {"notes": ["Part of Ga 4p lies far down, among the s bands, which pull its lower mark down to −10.7 eV, and can pull its centre too, which comes out at −3.59 eV, so neither is given as a value.", "Within 1.5 eV of the Fermi level the density of states, per eV and atom and averaged over about 0.1 eV, is highest (0.91) at the lower end of that range. Within 1.5 eV of the Fermi level it is lowest (0.080) at −0.80 eV."]}, "run_times": {"this_property": ["Our DFT code, r²SCAN+rVV10 single point with density of states, 2 runs (10 atoms, 160 k-points, 1,200-point k-mesh for the density of states): 23 to 41 s each on 16 vCPUs.", "Of these, the runs added for the analysis of the shells (methods run: r²SCAN+rVV10) used 11 vCPU-minutes.", "Of these, the runs added for the analysis of the Fermi level (methods run: r²SCAN+rVV10) used 6.1 vCPU-minutes.", "A calculation may also rest on runs that weren't added for it."]}}